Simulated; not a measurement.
{"formula": "Mn22SiC6", "space_group": "Fm-3m", "property": "magnetic ground state among collinear orders", "method": {"name": "r²SCAN", "program": "dft", "known_error": "On metals of V to Ni other than oxides and halides in our tests, it told rightly whether a magnet has a net moment or is an antiferromagnet in 82 of 96, made strong magnets' net moments 14% too large on average, and gave moments to 13 of 22 that have no magnetic order. Its competing phases and elements may have used any of our builds. Put on one zero, their energies agreed within 0.13 meV per atom in nine of ten, but about one magnetic run in fifty ended in another state."}, "notes": ["The moments are spins alone, and a site's is that within a sphere whose radius is about 0.4 of its atom's shortest bond.", "A label such as Mn1 counts that element's sites, in the structure's order.", "Plain r²SCAN's moments in the antiferromagnetic metals that we tested were about right where the measured ones are large, but 1 to 2 μB too high where those are about 2 μB or less. Plain r²SCAN also gives moments, small or large, to many metals that have no magnetic order.", "r²SCAN's large moments on Mn made several metals' volumes over 5% too large in our tests."], "caution": "Some of these results are doubtful; see the notes after them.", "structure": {"cell": {"a": 10.691}, "sites": [["Mn", "8c", 0.25, 0.25, 0.25], ["Mn", "32f", 0.3825, 0.3825, 0.3825], ["Mn", "48h", 0, 0.169, 0.169], ["Si", "4a", 0, 0, 0], ["C", "24e", 0.2888, 0, 0]], "relaxed_in": "r²SCAN", "starting_structure": "a calculated one from the Alexandria database"}, "values": {"magnetic_order": "antiferromagnetic", "kind_of_order_is_decided_in_this_method": true, "net_moment_μB_per_formula_unit": 0.0, "site_moments_μB": {"Mn1": [3.48, -3.48], "Mn2": [2.12, -2.12, 1.23, -1.23], "Mn3": [3.0, -3.0, 2.09, -2.09], "C": [0.08, -0.08]}, "list_of_orders": [{"order": "the ground state's order (spins opposed in all of the Mn3–Mn3 pairs at 2.45 Å, all of the Mn1–Mn2 pairs at 2.45 Å, all of the Mn2–Mn2 pairs at 2.51 Å and half of the Mn3–Mn3 pairs at 2.55 Å)", "energy_meV_per_magnetic_atom": -173}, {"order": "spins opposed in all of the Mn3–Mn3 pairs at 2.45 Å, all of the Mn1–Mn2 pairs at 2.45 Å, all of the Mn2–Mn2 pairs at 2.51 Å and 1/3 of the Mn3–Mn3 pairs at 2.55 Å", "energy_meV_per_magnetic_atom": -167}, {"order": "spins opposed in all of the Mn3–Mn3 pairs at 2.45 Å, all of the Mn1–Mn2 pairs at 2.45 Å, all of the Mn2–Mn2 pairs at 2.51 Å and 2/3 of the Mn3–Mn3 pairs at 2.55 Å", "energy_meV_per_magnetic_atom": -163}, {"order": "parallel spins", "energy_meV_per_magnetic_atom": 0}]}, "ground_state": {"method": "r²SCAN", "program": "dft", "energy_above_hull_meV_per_atom": 86}, "notes_on_the_results": {"notes": ["By their coarse meshes of k-points, the list's energies can be several meV off.", "Spins are opposed in all of the Mn3–Mn3 pairs at 2.45 Å and in all of the Mn1–Mn2 pairs at 2.45 Å.", "This is the lowest state found from 95 collinear starts. The list's distances and energies, per Mn, are from rougher runs with fewer k-points, on one structure close to the final one. With the two compared states relaxed and with the full k-points, this state lies 81 meV per Mn below the state that parallel spins led to. Some spins of a parallel start turned over by themselves, so there is no relaxed parallel state to compare with. The list leaves out further states, from −161 up.", "By our own fit to the orders' energies, the couplings compete. So a non-collinear order, which this search leaves out, may be lower.", "In its magnetic order, a distortion strains the crystal by up to 2.0% and shifts atoms by up to 0.07 Å, which is averaged out in the structure that is given."]}}